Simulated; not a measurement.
{"formula": "TlBaVO4", "space_group": "Pnma", "property": "phonon spectrum", "method": {"name": "harmonic phonons by finite displacements in r²SCAN", "program": "Our DFT code for the forces and phonopy 4.13 for the interpolation, with our own scripts for the force constants and sums", "known_error": "In our tests of r²SCAN, 11 of 136 crystals with a measured structure had an imaginary mode, and in 7 crystals whose lowest mode was at 20i to 73i cm⁻¹, VASP's lay within 9 cm⁻¹ of it."}, "notes": ["The force constants are from frozen waves at 8 distinct wavevectors, on a superlattice that is at least 11 Å across.", "The LO–TO splitting is from Born charges and ε∞ found by perturbation theory in our DFT code with r²SCAN.", "The optical frequencies at Γ are without the shift of the longitudinal modes.", "The zone's boundary is listed only where a wave doubles the cell.", "The dispersion's lines are in the reciprocal axes of the conventional cell, and run from Γ up to the wave that doubles the primitive cell. A point with * is interpolated, which is least sure for the lowest branches, and can make a real mode imaginary. At ζ = 0 the longitudinal modes have their shift for that direction.", "A negative frequency is an imaginary one.", "Wavevectors q are in the reciprocal axes of the conventional cell.", "The vibrations are calculated without spin–orbit coupling, which can shift them with such heavy atoms.", "The remaining notes are on the crystal's structure and ground state.", "In our tests on thirteen oxides of pentavalent V, the gap in r²SCAN was from 13% narrower than the measured one to 30% wider, and more often wider.", "With spin–orbit coupling a gap in r²SCAN is usually too narrow, so it needn't be nearer the real one than the gap without."], "caution": "Some of these results are doubtful; see the notes after them.", "structure": {"cell": {"a": 7.926, "b": 5.897, "c": 10.452}, "sites": [["Tl", "4c", 0.171, 0.25, 0.0723], ["Ba", "4c", 0.496, 0.25, 0.7961], ["V", "4c", 0.2201, 0.25, 0.4201], ["O", "4c", 0.0049, 0.25, 0.4269], ["O", "4c", 0.2928, 0.25, 0.5751], ["O", "8d", 0.2143, 0.5073, 0.8448]], "relaxed_in": "r²SCAN", "starting_structure": "a measured one from the Crystallography Open Database"}, "values": {"has_imaginary_modes": true, "most_imaginary_frequency_cm-1": -21, "most_imaginary_at": "Γ", "highest_frequency_cm-1": 879, "optical_frequencies_at_gamma_cm-1": [-21, 34, 36, 37, 38, 41, 44, 48, 48, 50, 50, 52, 56, 64, 65, 70, 73, 76, 89, 95, 97, 110, 112, 113, 113, 119, 120, 123, 129, 130, 135, 143, 144, 145, 146, 147, 147, 152, 157, 161, 161, 167, 168, 180, 188, 307, 307, 311, 313, 314, 323, 330, 330, 351, 352, 352, 354, 364, 372, 373, 373, 378, 383, 385, 386, 782, 784, 786, 789, 790, 793, 794, 794, 802, 806, 819, 838, 846, 848, 851, 861], "highest_longitudinal_frequency_at_gamma_cm-1": 879, "frequencies_at_zone_boundary_cm-1": {"q = (0, 0, 1/2)": [-9, -9, 30, 30, 36, 36, 38, 38, 44, 44, 48, 48, 51, 51, 55, 55, 65, 65, 85, 85, 85, 85, 89, 89, 110, 110, 117, 117, 119, 119, 123, 123, 134, 134, 143, 143, 148, 148, 150, 150, 158, 158, 165, 165, 167, 167, 204, 204, 309, 309, 311, 311, 320, 320, 332, 332, 353, 353, 356, 356, 365, 365, 372, 372, 376, 376, 391, 391, 783, 783, 787, 787, 794, 794, 798, 798, 813, 813, 841, 841, 849, 849, 859, 859], "q = (0, 1/2, 1/2)": [21, 21, 31, 31, 34, 34, 43, 43, 46, 46, 51, 51, 60, 60, 65, 65, 71, 71, 84, 84, 89, 89, 112, 112, 114, 114, 120, 120, 121, 121, 127, 127, 135, 135, 141, 141, 150, 150, 150, 150, 167, 167, 168, 168, 190, 190, 190, 190, 307, 307, 309, 309, 327, 327, 327, 327, 350, 350, 352, 352, 365, 365, 376, 376, 382, 382, 392, 392, 780, 780, 781, 781, 790, 790, 798, 798, 825, 825, 842, 842, 843, 843, 876, 876], "q = (0, 1/2, 0)": [26, 26, 33, 33, 35, 35, 41, 41, 46, 46, 53, 53, 59, 59, 67, 67, 75, 75, 77, 77, 91, 91, 106, 106, 120, 120, 122, 122, 122, 122, 124, 124, 137, 137, 144, 144, 145, 145, 153, 153, 165, 165, 168, 168, 189, 189, 189, 189, 308, 308, 315, 315, 326, 326, 326, 326, 350, 350, 352, 352, 365, 365, 376, 376, 379, 379, 392, 392, 780, 780, 784, 784, 792, 792, 800, 800, 823, 823, 842, 842, 842, 842, 874, 874], "q = (1/2, 0, 1/2)": [31, 31, 34, 34, 37, 37, 37, 37, 40, 40, 50, 50, 51, 51, 56, 56, 76, 76, 83, 83, 84, 84, 106, 106, 110, 110, 112, 112, 117, 117, 121, 121, 134, 134, 135, 135, 147, 147, 156, 156, 162, 162, 165, 165, 177, 177, 189, 189, 308, 308, 311, 311, 324, 324, 330, 330, 353, 353, 356, 356, 356, 356, 366, 366, 372, 372, 377, 377, 789, 789, 789, 789, 792, 792, 798, 798, 832, 832, 846, 846, 849, 849, 858, 858], "q = (1/2, 0, 0)": [31, 31, 33, 33, 36, 36, 37, 37, 42, 42, 48, 48, 53, 53, 59, 59, 66, 66, 81, 81, 87, 87, 101, 101, 104, 104, 105, 105, 115, 115, 129, 129, 130, 130, 136, 136, 148, 148, 156, 156, 160, 160, 165, 165, 181, 181, 194, 194, 307, 307, 312, 312, 321, 321, 331, 331, 353, 353, 353, 353, 358, 358, 368, 368, 372, 372, 380, 380, 783, 783, 789, 789, 792, 792, 803, 803, 833, 833, 842, 842, 852, 852, 860, 860], "q = (1/2, 1/2, 0)": [32, 32, 32, 32, 44, 44, 44, 44, 50, 50, 50, 50, 65, 65, 65, 65, 84, 84, 84, 84, 98, 98, 98, 98, 121, 121, 121, 121, 125, 125, 125, 125, 141, 141, 141, 141, 150, 150, 150, 150, 168, 168, 168, 168, 190, 190, 190, 190, 310, 310, 310, 310, 331, 331, 331, 331, 349, 349, 349, 349, 357, 357, 357, 357, 378, 378, 378, 378, 782, 782, 782, 782, 806, 806, 806, 806, 844, 844, 844, 844, 851, 851, 851, 851], "q = (1/2, 1/2, 1/2)": [33, 33, 33, 33, 44, 44, 44, 44, 48, 48, 48, 48, 68, 68, 68, 68, 82, 82, 82, 82, 95, 95, 95, 95, 119, 119, 119, 119, 125, 125, 125, 125, 141, 141, 141, 141, 151, 151, 151, 151, 172, 172, 172, 172, 190, 190, 190, 190, 307, 307, 307, 307, 328, 328, 328, 328, 351, 351, 351, 351, 360, 360, 360, 360, 378, 378, 378, 378, 780, 780, 780, 780, 803, 803, 803, 803, 843, 843, 843, 843, 854, 854, 854, 854]}, "dispersion_cm-1": {"(ζ, 0, 0)": {"ζ = 0": [-21, 0, 0, 0, 34, 36, 37, 38, 41, 46, 48, 48, 50, 50, 52, 56, 64, 65, 73, 75, 76, 89, 95, 97, 110, 112, 113, 113, 119, 120, 123, 129, 130, 135, 143, 144, 145, 146, 147, 148, 157, 161, 161, 167, 167, 180, 185, 212, 307, 307, 311, 313, 314, 323, 330, 331, 352, 352, 352, 354, 364, 372, 373, 373, 383, 385, 386, 386, 782, 784, 786, 789, 793, 794, 794, 802, 806, 819, 837, 846, 848, 851, 861, 879], "ζ = 1/4*": [10, 19, 22, 34, 35, 36, 38, 40, 41, 43, 46, 47, 51, 52, 54, 58, 65, 70, 74, 77, 82, 87, 95, 100, 100, 109, 112, 115, 118, 122, 124, 130, 130, 130, 139, 139, 146, 147, 150, 154, 157, 162, 162, 167, 174, 182, 184, 207, 307, 307, 311, 313, 317, 322, 330, 331, 352, 352, 354, 355, 361, 368, 370, 372, 373, 377, 380, 386, 782, 784, 787, 790, 792, 794, 795, 805, 823, 825, 836, 846, 848, 851, 858, 875], "ζ = 1/2": [31, 31, 33, 33, 36, 36, 37, 37, 42, 42, 48, 48, 53, 53, 59, 59, 66, 66, 81, 81, 87, 87, 101, 101, 104, 104, 105, 105, 115, 115, 129, 129, 130, 130, 136, 136, 148, 148, 156, 156, 160, 160, 165, 165, 181, 181, 194, 194, 307, 307, 312, 312, 321, 321, 331, 331, 353, 353, 353, 353, 358, 358, 368, 368, 372, 372, 380, 380, 783, 783, 789, 789, 792, 792, 803, 803, 833, 833, 842, 842, 852, 852, 860, 860]}, "(0, ζ, 0)": {"ζ = 0": [-21, 0, 0, 0, 34, 36, 37, 38, 41, 44, 48, 48, 50, 52, 54, 56, 64, 65, 70, 73, 89, 95, 97, 97, 112, 113, 113, 119, 120, 123, 123, 129, 130, 135, 143, 144, 145, 147, 147, 152, 157, 161, 161, 167, 167, 180, 188, 210, 307, 307, 312, 313, 314, 323, 330, 330, 351, 352, 352, 356, 364, 372, 373, 373, 378, 383, 385, 386, 782, 784, 786, 790, 793, 794, 794, 802, 806, 819, 838, 846, 848, 851, 861, 874], "ζ = 1/4*": [9, 27, 28, 34, 34, 36, 36, 38, 43, 47, 47, 49, 53, 60, 62, 63, 64, 68, 75, 82, 91, 91, 106, 107, 107, 115, 116, 116, 122, 122, 135, 136, 139, 140, 141, 142, 143, 147, 149, 154, 160, 162, 164, 170, 171, 176, 180, 204, 312, 314, 317, 319, 320, 320, 321, 326, 349, 351, 352, 360, 361, 370, 372, 373, 375, 382, 384, 393, 781, 782, 782, 786, 792, 796, 798, 808, 815, 817, 840, 844, 845, 846, 864, 877], "ζ = 1/2": [26, 26, 33, 33, 35, 35, 41, 41, 46, 46, 53, 53, 59, 59, 67, 67, 75, 75, 77, 77, 91, 91, 106, 106, 120, 120, 122, 122, 122, 122, 124, 124, 137, 137, 144, 144, 145, 145, 153, 153, 165, 165, 168, 168, 189, 189, 189, 189, 308, 308, 315, 315, 326, 326, 326, 326, 350, 350, 352, 352, 365, 365, 376, 376, 379, 379, 392, 392, 780, 780, 784, 784, 792, 792, 800, 800, 823, 823, 842, 842, 842, 842, 874, 874]}, "(0, 0, ζ)": {"ζ = 0": [-21, 0, 0, 0, 34, 37, 38, 41, 41, 44, 48, 48, 50, 50, 52, 56, 64, 70, 70, 73, 76, 89, 95, 97, 110, 113, 113, 118, 119, 120, 123, 129, 130, 142, 144, 145, 146, 147, 147, 152, 157, 161, 161, 161, 167, 180, 188, 216, 307, 307, 311, 313, 314, 326, 330, 330, 351, 352, 352, 354, 364, 372, 373, 374, 378, 383, 385, 388, 782, 786, 789, 790, 793, 794, 794, 802, 803, 819, 838, 843, 848, 851, 856, 861], "ζ = 1/4*": [-18, 4, 17, 27, 35, 37, 38, 39, 40, 44, 48, 48, 51, 52, 52, 56, 62, 69, 76, 77, 80, 88, 92, 101, 106, 111, 116, 117, 117, 121, 125, 127, 128, 139, 144, 144, 145, 149, 151, 152, 155, 159, 162, 163, 167, 175, 194, 213, 308, 308, 311, 313, 315, 325, 328, 333, 352, 354, 354, 354, 363, 372, 373, 373, 377, 378, 388, 391, 782, 786, 787, 789, 793, 794, 796, 799, 808, 818, 839, 843, 848, 851, 857, 861], "ζ = 1/2": [-9, -9, 30, 30, 36, 36, 38, 38, 44, 44, 48, 48, 51, 51, 55, 55, 65, 65, 85, 85, 85, 85, 89, 89, 110, 110, 117, 117, 119, 119, 123, 123, 134, 134, 143, 143, 148, 148, 150, 150, 158, 158, 165, 165, 167, 167, 204, 204, 309, 309, 311, 311, 320, 320, 332, 332, 353, 353, 356, 356, 365, 365, 372, 372, 376, 376, 391, 391, 783, 783, 787, 787, 794, 794, 798, 798, 813, 813, 841, 841, 849, 849, 859, 859]}}, "density_of_states": {"bin_width_cm-1": 50, "percent_of_modes": [13, 14, 18, 12, 0, 0, 10, 14, 0, 0, 0, 0, 0, 0, 0, 7, 9, 3], "percent_imaginary": 0.1}, "mean_frequency_cm-1": null, "zero_point_energy_meV_per_atom": null, "vibrational_entropy_J_per_K_mol_atoms": null, "isochoric_heat_capacity_J_per_K_mol_atoms": null}, "ground_state": {"method": "r²SCAN", "program": "our DFT code", "energy_above_hull_meV_per_atom": 0, "magnetic_order": "none"}, "notes_on_the_results": {"notes": ["There are imaginary modes at 2 of the 8 wavevectors that were calculated. The lowest calculated mode is 21i cm⁻¹ at Γ. It has 35% of its kinetic energy on Tl, 33% on Ba and 29% on O, and moves the atoms mostly along b. O moves furthest. So the crystal would probably distort at 0 K, unless zero-point motion prevents it. Heat can make such a structure stable, which harmonic phonons can't show.", "The sums over the modes don't count as values, since they need every mode to be real. With every imaginary mode taken as a real one of the same size, the sums over the zone give a mean frequency of 297 cm⁻¹, a zero-point energy of 55.2 meV per atom, and at 298 K an entropy of 30.7 and a heat capacity of 20.1 J/(K·mol of atoms). The lowest gap in the spectrum runs from 216 to 307 cm⁻¹."]}, "run_times": {"this_property": ["Our DFT code, r²SCAN single point, 50 runs: from 30 s (28 atoms, 32 k-points) to 3.8 min (56 atoms, 16 k-points) on 4 vCPUs, summing to 82 min.", "Our DFT code, r²SCAN single point, 60 runs: from 9 s (28 atoms, 32 k-points) to 1.8 min (56 atoms, 16 k-points) on 16 vCPUs, summing to 32 min.", "Our DFT code, r²SCAN DFPT permittivity and Born charges with their ground state (28 atoms, 24 k-points, further k-points of its own for the field's response): 89 s on 4 vCPUs (Intel Xeon 6975P-C).", "phonopy, phonon spectrum and thermal properties from given force constants (28 atoms): 5 s on 4 vCPUs (AMD EPYC).", "phonopy, phonon density of states from given force constants (28 atoms): 3 s on 4 vCPUs (AMD EPYC).", "phonopy, phonon dispersion from given force constants (28 atoms): 2 s on 4 vCPUs (AMD EPYC).", "Together these used 14 vCPU-hours."]}}